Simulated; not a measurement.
{"formula": "Sc4Mg3Ag2", "space_group": "C2/m", "property": "magnetic ground state among collinear orders", "method": {"name": "r²SCAN", "program": "dft", "known_error": "On metals with no moment on V to Ni or in an f shell in our tests, it told rightly whether a magnet has a net moment or is an antiferromagnet in 4 of 7, gave moments to 7 of 18 that have no magnetic order, and made weak magnets' moments several times too large. Its competing phases and elements may have used any of our builds. Put on one zero, their energies agreed within 0.13 meV per atom in nine of ten, but about one magnetic run in fifty ended in another state."}, "notes": ["The moments are spins alone, and a site's is that within a sphere whose radius is about 0.4 of its atom's shortest bond.", "A label such as Sc1 counts that element's sites, in the structure's order."], "caution": "Some of these results are doubtful; see the notes after them.", "values": {"magnetic_order": "antiferromagnetic", "kind_of_order_is_decided_in_this_method": true, "net_moment_μB_per_formula_unit": 0.0, "site_moments_μB": {"Sc1": [0.33, -0.33], "Sc2": [0.48, -0.48]}, "list_of_orders": [{"order": "spins opposed in none of the Sc2–Sc2 pairs at 3.21 Å, all of the Sc1–Sc1 pairs at 3.40 Å and all of the Sc1–Sc2 pairs at 4.91 Å", "energy_meV_per_magnetic_atom": -3.9}, {"order": "the ground state's order (spins opposed in none of the Sc2–Sc2 pairs at 3.21 Å, none of the Sc1–Sc1 pairs at 3.40 Å and all of the Sc1–Sc2 pairs at 4.91 Å)", "energy_meV_per_magnetic_atom": -3.8}, {"order": "spins opposed in all of the Sc2–Sc2 pairs at 3.21 Å, all of the Sc1–Sc1 pairs at 3.40 Å and all of the Sc1–Sc2 pairs at 4.91 Å (0.3 μB on Sc)", "energy_meV_per_magnetic_atom": -0.9}, {"order": "parallel spins (0.3 μB on Sc)", "energy_meV_per_magnetic_atom": 0}]}, "structure": {"cell": {"a": 11.479, "b": 3.237, "c": 11.077, "beta": 107.49}, "sites": [["Sc", "4i", 0.012, 0, 0.3524], ["Sc", "4i", 0.319, 0, 0.1254], ["Mg", "2a", 0, 0, 0], ["Mg", "4i", 0.2979, 0, 0.4039], ["Ag", "4i", 0.3643, 0, 0.799]], "relaxed_in": "r²SCAN", "starting_structure": "a calculated one from the Alexandria database"}, "ground_state": {"method": "r²SCAN", "program": "dft", "energy_above_hull_meV_per_atom": 98}, "notes_on_the_results": {"notes": ["By their coarse meshes of k-points, the list's energies can be several meV off.", "Spins are parallel out to 4.67 Å, and opposed in all of the Sc1–Sc2 pairs at 4.91 Å and in none at 5.51 Å. DFT often gives a metal weak moments that the real one lacks, so this one's may not be real.", "This is the lowest state found from 28 collinear starts. The list's distances and energies, per Sc, are from rougher runs with fewer k-points, on the structure relaxed from parallel spins. With the two compared states relaxed and with the full k-points, this state lies 7.6 meV per Sc below parallel spins. The order that is lowest in the list has no final run to set against this one, so the pattern of the opposed spins is in doubt. The list leaves out further states, from −0.7 up."]}}